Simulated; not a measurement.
{"material": "amorphous Si₁₂Ge₉Te₆₀Se₁₉", "family": "selector and phase-change alloys", "design": {"base": "Te", "second": "Ge", "second_percent": 9, "third": "Se", "third_percent": 19, "fourth": "Si", "fourth_percent": 12}, "nominal_atomic_percent": {"Ge": 9.0, "Se": 19.0, "Si": 12.0, "Te": 60.0}, "method": "One cell of this glass, which learned potentials quenched from the melt and DFT then relaxed. One cell's values scatter about the glass's. The melts were cooled under a load, which was chosen to bring six trial glasses near their measured densities. So fast a quench leaves more disorder than a real glass has, and the composition may really crystallise or unmix. VASP then calculated the cells in r²SCAN+rVV10 at one k-point, without spin. A cell counts as relaxed if no force is over 0.15 eV/Å. A learned potential proposes how the ions follow a strain or a field, and directions in which it slides are pinned. That can leave one cell's modulus a fifth too high. The moduli are Voigt's averages, an upper bound. Neighbours are counted within 0.4 Å of the sum of their covalent radii but not across four-membered rings, and their means are over the atoms. The mean bond length averages each kind of bond's median. The formation energy is from the elements' crystals and molecules, whose runs had their own cutoff and k-meshes, with no correction. The electrons' responses are plain r²SCAN's. The spectrum is of independent electrons on a finer mesh, with the empty bands raised by HSE06's shift. Tauc's line is fitted where α is 100,000 to 400,000 per cm. The index is at 1550 nm, from that spectrum alone. The index leaves out the defects' absorption, below the Tauc gap or under 0.25 eV in r²SCAN. A nearly gapless cell's index can be a fifth from the others'.", "check_against_measurements": {"summary": "Against measurements on chalcogenide films and glasses, this method's mean error, and its root-mean-square error in a change, were: density 3% low and 4% (32 cases, and 1 with no value); Young's modulus 14% low and 20% (32 cases); index 7% high and 11% (18 cases); dielectric constant κ 4% high and 24% (8 cases, and 2 with no value); Tauc gap 22% low and 29% (27 cases). Over amorphous materials of all sorts, they were 1% high and 2% for 50 bond lengths, and 1% high and 13% for 53 coordination numbers. Between like materials the Tauc gap did no better than predicting no change. There were too few cases to judge dielectric constant κ. No formation energy or thermal conductivity was compared.", "properties": {"density": {"bar": "met", "least_change_taken_as_resolved": "10%"}, "Young's modulus": {"bar": "missed, with an error in a change of 20%, against a bar of 13% and 44% for predicting no change", "least_change_taken_as_resolved": "22%"}, "refractive index": {"bar": "missed, with an error in a change of 11%, against a bar of 3.5% and 22% for predicting no change", "least_change_taken_as_resolved": "13%"}, "mean bond length": {"bar": "missed, with an error in a change of 2.7% among films, against a bar of 2% and 22% for predicting no change", "least_change_taken_as_resolved": "4%"}, "mean coordination number": {"bar": "missed, with an error in a change of 13% (15% among films), against a bar of 10% and 69% for predicting no change", "least_change_taken_as_resolved": "17%"}}, "failed": {"Tauc gap, between like materials": "an error in a change of 29%, against a bar of 9% and 24% for predicting no change"}}, "atoms_in_the_cell": {"Ge": 9, "Se": 19, "Si": 12, "Te": 60}, "density_g_per_cm3": 4.814, "youngs_modulus_gpa": 16.616, "mean_coordination": 2.5, "mean_bond_length_angstrom": 2.577, "formation_energy_ev_per_atom": -0.043, "static_dielectric_constant": 17.406, "refractive_index": 3.527, "tauc_gap_ev": 0.711, "bulk_modulus_gpa": 13.893, "shear_modulus_gpa": 6.387, "electronic_dielectric_constant": 10.815, "hse06_gap_between_levels_at_gamma_ev": 0.954, "failures": [], "structure_from_the_learned_potential": {"cubic_cell_side_angstrom": 15.077, "positions_angstrom": {"Ge": [[6.801, 13.664, 1.614], [6.527, 11.457, 6.68], [4.245, 7.884, 10.579], [13.528, 4.238, 12.109], [0.898, 3.783, 8.761], [3.532, 14.094, 10.096], [9.603, 12.496, 14.345], [4.1, 2.378, 7.492], [2.893, 12.036, 1.77]], "Se": [[14.429, 10.5, 8.702], [2.474, 0.937, 6.581], [3.83, 9.825, 1.76], [1.815, 8.162, 6.97], [5.779, 13.566, 7.502], [13.85, 3.83, 0.739], [6.924, 5.243, 7.314], [2.895, 11.133, 8.526], [8.881, 6.817, 12.48], [7.409, 10.682, 8.731], [10.784, 9.388, 8.652], [3.323, 7.182, 14.124], [10.423, 5.691, 7.675], [13.506, 7.128, 9.739], [12.799, 8.144, 6.097], [1.851, 8.312, 10.757], [4.852, 10.151, 5.519], [5.183, 8.029, 8.391], [5.681, 2.117, 5.694]], "Si": [[12.204, 5.268, 0.264], [7.278, 6.27, 5.273], [1.392, 9.443, 8.834], [7.572, 3.42, 6.085], [12.455, 5.384, 8.669], [10.665, 7.846, 6.952], [8.91, 6.209, 14.708], [12.95, 8.805, 8.294], [6.586, 7.035, 12.728], [6.957, 12.85, 9.366], [3.739, 9.384, 7.328], [2.433, 8.962, 0.147]], "Te": [[9.588, 7.828, 1.452], [5.286, 2.25, 14.745], [13.785, 14.18, 5.551], [8.089, 11.71, 4.617], [2.43, 14.691, 12.484], [14.531, 14.763, 2.42], [13.655, 0.778, 10.963], [9.125, 14.133, 9.655], [2.977, 3.509, 4.171], [12.162, 2.961, 4.115], [13.541, 10.281, 12.122], [11.751, 12.506, 4.514], [0.494, 4.575, 3.46], [5.13, 7.084, 4.162], [8.295, 0.606, 0.947], [9.361, 10.854, 12.36], [8.906, 14.858, 13.483], [5.148, 5.532, 11.283], [6.467, 6.522, 0.122], [4.678, 4.915, 2.508], [12.027, 0.209, 1.438], [0.761, 12.243, 0.296], [8.446, 4.478, 3.978], [11.505, 11.995, 11.112], [14.276, 4.827, 6.978], [7.827, 11.421, 0.852], [10.033, 3.993, 0.004], [11.854, 3.531, 10.228], [2.024, 10.694, 13.462], [2.238, 12.924, 4.124], [8.709, 8.398, 5.466], [12.744, 13.793, 8.23], [13.51, 2.114, 13.607], [3.401, 1.088, 2.377], [2.82, 3.149, 13.649], [10.134, 1.14, 4.512], [1.475, 5.418, 14.793], [15.047, 13.639, 11.867], [0.16, 8.229, 1.067], [1.018, 7.291, 3.564], [10.269, 13.004, 7.309], [12.705, 6.496, 13.194], [6.796, 14.139, 4.178], [0.846, 1.109, 8.694], [0.863, 4.684, 11.182], [7.047, 3.267, 12.858], [5.675, 9.342, 12.228], [9.298, 1.89, 7.06], [13.661, 2.01, 6.222], [13.581, 11.012, 2.992], [12.022, 12.498, 0.323], [7.116, 1.794, 10.481], [5.62, 13.083, 11.435], [1.246, 1.433, 0.717], [4.362, 1.693, 10.062], [4.419, 13.795, 0.493], [12.047, 6.831, 2.241], [12.386, 9.642, 14.464], [0.689, 10.678, 4.644], [3.128, 4.774, 7.797]]}}, "structure_relaxed_by_dft": {"cubic_cell_side_angstrom": 15.183, "positions_angstrom": {"Ge": [[6.642, 13.619, 1.53], [6.73, 11.657, 6.738], [4.411, 7.945, 10.511], [13.654, 4.335, 12.367], [0.921, 3.881, 8.932], [3.622, 14.144, 10.144], [9.439, 12.458, 14.31], [4.154, 2.46, 7.593], [2.723, 11.968, 1.739]], "Se": [[14.698, 10.516, 8.73], [2.442, 1.073, 6.753], [3.745, 9.784, 1.736], [2.079, 8.348, 6.817], [5.91, 13.73, 7.568], [13.792, 3.941, 0.907], [7.074, 5.219, 7.288], [3.061, 11.207, 8.601], [8.924, 6.932, 12.644], [7.656, 10.896, 8.774], [11.013, 9.57, 8.664], [3.287, 7.128, 14.149], [10.502, 5.827, 7.939], [13.662, 7.215, 9.907], [12.964, 8.093, 6.212], [1.998, 8.203, 10.596], [5.096, 10.374, 5.519], [5.411, 8.154, 8.351], [5.774, 2.086, 5.85]], "Si": [[12.171, 5.377, 0.392], [7.432, 6.316, 5.292], [1.563, 9.475, 8.767], [7.709, 3.401, 6.022], [12.542, 5.474, 8.9], [10.815, 7.918, 7.07], [8.884, 6.34, 14.885], [13.161, 8.849, 8.382], [6.621, 7.1, 12.795], [7.138, 13.057, 9.434], [3.979, 9.548, 7.312], [2.35, 8.842, 0.157]], "Te": [[9.576, 8.032, 1.457], [5.29, 2.285, 14.85], [13.952, 14.336, 5.689], [8.369, 12.054, 4.72], [2.497, 14.691, 12.526], [14.536, 14.78, 2.28], [13.818, 0.886, 11.168], [9.231, 14.463, 9.665], [3.124, 3.499, 4.236], [12.72, 2.893, 4.104], [13.501, 10.429, 12.211], [11.786, 12.905, 4.524], [0.576, 4.487, 3.566], [5.263, 7.2, 4.235], [8.26, 0.391, 0.96], [9.296, 10.991, 12.155], [8.809, 14.877, 13.559], [5.268, 5.594, 11.253], [6.41, 6.568, 0.077], [4.7, 5.06, 2.59], [12.069, 0.242, 1.258], [0.618, 12.174, 0.226], [8.496, 4.518, 3.901], [11.565, 12.248, 11.27], [14.275, 4.776, 7.153], [7.528, 11.375, 0.594], [9.989, 4.13, 0.129], [11.917, 3.664, 10.499], [1.83, 10.509, 13.555], [2.086, 12.808, 4.114], [8.875, 8.45, 5.54], [13.043, 13.675, 8.302], [13.545, 2.17, 13.85], [3.354, 1.075, 2.333], [2.875, 3.122, 13.671], [10.445, 1.305, 4.096], [1.661, 5.248, 15.022], [15.18, 13.766, 11.897], [0.128, 8.05, 1.118], [0.862, 7.22, 3.672], [10.486, 13.253, 7.327], [12.742, 6.579, 13.421], [6.724, 14.169, 4.105], [0.991, 1.226, 8.98], [0.888, 4.748, 11.381], [7.038, 3.384, 12.96], [5.698, 9.391, 12.292], [9.473, 1.778, 6.714], [13.647, 1.96, 6.546], [13.391, 11.062, 3.093], [11.804, 12.367, 0.321], [7.171, 1.82, 10.645], [5.734, 13.189, 11.478], [1.093, 1.397, 0.751], [4.437, 1.689, 10.133], [4.215, 13.816, 0.526], [11.974, 6.958, 2.347], [12.233, 9.716, 14.529], [0.416, 10.679, 4.689], [3.141, 4.859, 7.917]]}}, "run_times": ["melt and quench on a learned NEP in LAMMPS, and an anneal on PET-MAD-S 1.6, 6 runs (100 atoms): 1,067 to 1,116 s each on 4 vCPUs (AMD EPYC).", "r²SCAN+rVV10 relaxation in VASP, 6 runs (100 atoms): 780 to 1,522 s each on 16 vCPUs (AMD EPYC).", "r²SCAN response to a field in VASP, 3 runs (100 atoms): 6,301 to 13,716 s each on 16 vCPUs (AMD EPYC).", "r²SCAN+rVV10 force constants in VASP, 2 runs (100 atoms): 661 to 1,062 s each on 16 vCPUs (AMD EPYC).", "r²SCAN+rVV10 elastic constants in VASP, 6 runs (100 atoms): 1,237 to 1,712 s each on 16 vCPUs (AMD EPYC).", "HSE06 levels in VASP, 4 runs (100 atoms): 228 to 284 s each on 16 vCPUs (AMD EPYC).", "r²SCAN optical spectrum in VASP, 4 runs (100 atoms): 648 to 1,608 s each on 16 vCPUs (AMD EPYC, Intel Xeon).", "r²SCAN response to a field in VASP, with no result: 74 s on 16 vCPUs (Intel Xeon)."]}